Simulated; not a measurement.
{"material": "CaPtAl", "space_group": "Pnma (62)", "method": "Plane-wave PAW DFT in our DFT code, on a perfect, fully ordered crystal, which may really be disordered, or stable only at another pressure or temperature. The main method, r²SCAN, relaxed it at 0 K within its space group, and searched its primitive cell for a lower electronic or magnetic state. Its Fermi surface is in r²SCAN, PBEsol, LAK (the meta-GGA of Lebeda, Aschebrock and Kümmel), HSE06 and r²SCAN with spin–orbit coupling, all from that structure and any moments, with no further search. Spin–orbit coupling is left out unless it's named. The interpolated bands were cut into sheets at a row of energies, for a thermal mean at 295 K, and Chambers's formula was summed over the electrons' semiclassical orbits on them, without magnetic breakdown. Except in any section on phonons, the scattering isn't calculated. Every state is assumed to have either the same mean free path λ or the same relaxation time, whose size then cancels from the weak-field Hall coefficient. In r²SCAN, PBEsol, LAK, HSE06 and r²SCAN with spin–orbit coupling the sheets are the program's coarser ones, since the run with the usual ones failed. The Hall tensors for assumed scattering in r²SCAN, PBEsol, LAK, HSE06 and r²SCAN with spin–orbit coupling, at 295 K, and any bands' parts of them, come instead from further runs, in which our own code summed the weak-field limit of Chambers's formula over the sheets' triangles, with no orbits. Those sheets were cut at the usual accuracy, though in r²SCAN, PBEsol, LAK, HSE06 and r²SCAN with spin–orbit coupling without the program's optional refinement.", "definitions": "The Hall tensor R is that of E = (R B) × J, and is negative for electrons. Its mean is a third of its trace. The Hall density is 1/|eR|, from that mean, and counts the carriers only for a single round pocket. ρλ is the resistivity times an equal path, and its mean is that of the mean conductivity. The Hall mobility is the size of the mean R over the mean resistivity, so in an anisotropic metal it mixes directions. It's left out where the anisotropy is extreme, or puts it above the mobility for every choice of axes. The ballistic conductance is per area of the named plane. x lies along a, y in the plane of a and b, and z at right angles to both.", "tests": "Our tests, as shares of a Hall tensor's largest component (or of 0.5e-10 m³/C, if that is more), for assumed scattering: in the main method, finer meshes and sheets moved about 4,000 metals' tensors at 0 K by a median 0.3%, about one in 100 by over 10%, and the worst by 56%. Our own sum over the triangles stands in for the orbits where the usual sheets failed, where ρλ differs over tenfold between directions, or where the tensors at 0 and 295 K lie very far apart. In PBEsol, VASP with BoltzTraP2 repeated 131 cells of up to 8 atoms within a median 2.5% for equal paths and 5% for equal times, though a tenth were over about 20% off, and the worst 73%. The finer settings moved the mean transverse magnetoresistance at 100 T nm by a median 0.3% of itself and up to 20%, where it's over 0.001%. HSE06's k-mesh is twice as coarse as the others', and neither it nor the phonons' meshes were tested.", "lab_check": "Our Hall coefficients missed their lab check, which was fixed beforehand for equal paths. In 15 nonmagnetic compounds at room temperature, two of them silicides and none an aluminide, the main method's differed from the measured ones by a median 59%, with one sign wrong, and 5 of 14 elements' signs were wrong too. For equal times the compounds' differed by 57%, with no sign wrong. With the phonons' own scattering they differed by 39%, with no sign wrong, in the 14 that gave a value. Most of the measurements are of films or were read off figures, and three doubtful ones were left out. Other studies of three of our worst misses, which we looked for only afterwards, differ from those used by up to tenfold and lie nearer to ours, so these figures may overstate our errors up to twofold.", "series": ["Crystals in Pnma with 4 Al, 4 Pt and 4 X in the primitive cell: Hall coefficients", "Crystals in Pnma with 4 Ca, 4 Pt and 4 X in the primitive cell: Hall coefficients"], "doubts": ["Some of these results are doubtful; see the notes after them."], "with_the_phonons'_scattering": "Its phonons weren't calculated, so its stability is unchecked too.", "Hall_coefficient_at_295_K_for_assumed_scattering_1e-10_m3_C": {"r²SCAN": {"equal_mean_free_paths": {"field along a": 0.626, "field along b": -4.12, "field along c": 1.95, "mean": -0.516}, "equal_relaxation_times": {"field along a": 4.07, "field along b": -0.58, "field along c": 2.8, "mean": 2.1}}, "PBEsol": {"equal_mean_free_paths": {"field along a": 0.639, "field along b": -3.56, "field along c": 1.78, "mean": -0.382}, "equal_relaxation_times": {"field along a": 3.91, "field along b": 0.1, "field along c": 2.76, "mean": 2.26}}, "LAK": {"equal_mean_free_paths": {"field along a": 0.486, "field along b": -4.3, "field along c": 1.96, "mean": -0.619}, "equal_relaxation_times": {"field along a": 3.92, "field along b": -0.821, "field along c": 2.71, "mean": 1.93}}, "HSE06": {"equal_mean_free_paths": {"field along a": 0.543, "field along b": -3.79, "field along c": 1.83, "mean": -0.474}, "equal_relaxation_times": {"field along a": 3.97, "field along b": -0.216, "field along c": 2.73, "mean": 2.16}}, "r²SCAN with spin–orbit coupling": {"equal_mean_free_paths": {"field along a": 2.46, "field along b": -6.95, "field along c": 2.61, "mean": -0.627}, "equal_relaxation_times": {"field along a": 4.46, "field along b": -7.75, "field along c": 2.49, "mean": -0.269}}}, "its_mean_for_equal_paths": {"sign": "All 5 methods with a value have it negative, though they share that assumption.", "range_across_methods_1e-10_m3_C": 0.245, "as_percent_of_their_mean_size": 47.0, "equal_times_give_the_opposite_sign_in": ["r²SCAN", "PBEsol", "LAK", "HSE06"]}, "by_band_in_r²SCAN_for_equal_paths": {"about": "The bands near the Fermi level, upwards in energy, but for those with next to no part. Two that a screw axis sticks together on a face of the zone count as one.", "bands": [{"percent_of_the_conductivity": 9.1, "part_of_the_mean_Hall_coefficient_1e-10_m3_C": 1.66}, {"percent_of_the_conductivity": 47.4, "part_of_the_mean_Hall_coefficient_1e-10_m3_C": -0.571}, {"percent_of_the_conductivity": 40.9, "part_of_the_mean_Hall_coefficient_1e-10_m3_C": -0.742}, {"percent_of_the_conductivity": 2.5, "part_of_the_mean_Hall_coefficient_1e-10_m3_C": -0.86}]}, "magnetoresistance": {"about": "The rise of the resistivity in a field, in % and to no finer than 0.001, for equal paths. It depends only on the field times the path. A mean is over fields and currents along x, y and z. These values have no lab check.", "transverse_mean": {"r²SCAN": {"100 T nm": 3.1, "1000 T nm": 73.0}, "PBEsol": {"100 T nm": 3.1, "1000 T nm": 72.0}, "LAK": {"100 T nm": 3.2, "1000 T nm": 74.0}, "HSE06": {"100 T nm": 3.2, "1000 T nm": 74.0}, "r²SCAN with spin–orbit coupling": {"100 T nm": 2.8, "1000 T nm": 82.0}}, "longitudinal_mean": {"r²SCAN": {"100 T nm": 1.7, "1000 T nm": 31.0}, "PBEsol": {"100 T nm": 1.7, "1000 T nm": 31.0}, "LAK": {"100 T nm": 1.7, "1000 T nm": 30.0}, "HSE06": {"100 T nm": 1.7, "1000 T nm": 31.0}, "r²SCAN with spin–orbit coupling": {"100 T nm": 1.1, "1000 T nm": 24.0}}, "in_r²SCAN_at_100_T_nm": {"field along x": {"current along x": 1.5, "current along y": 0.74, "current along z": 6.6}, "field along y": {"current along x": 1.7, "current along y": 0.43, "current along z": 3.6}, "field along z": {"current along x": 4.0, "current along y": 1.9, "current along z": 3.1}}}, "Fermi_surface": {"r²SCAN": {"rho_lambda_1e-16_ohm_m2": {"along a": 17.8, "along b": 10.1, "along c": 34.5, "mean": 16.3}, "mean_speed_1e5_m_s": 5.75, "ballistic_conductance_1e15_S_m2": {"(001)": 0.291, "(100)": 0.418, "(010)": 0.609, "(110)": 0.587, "(101)": 0.371, "(011)": 0.553, "(111)": 0.545}}, "PBEsol": {"rho_lambda_1e-16_ohm_m2": {"along a": 17.4, "along b": 10.1, "along c": 33.2, "mean": 16.0}, "mean_speed_1e5_m_s": 5.47, "ballistic_conductance_1e15_S_m2": {"(001)": 0.3, "(100)": 0.427, "(010)": 0.613, "(110)": 0.592, "(101)": 0.378, "(011)": 0.557, "(111)": 0.55}}, "LAK": {"rho_lambda_1e-16_ohm_m2": {"along a": 17.9, "along b": 10.1, "along c": 34.7, "mean": 16.3}, "mean_speed_1e5_m_s": 5.81, "ballistic_conductance_1e15_S_m2": {"(001)": 0.29, "(100)": 0.415, "(010)": 0.611, "(110)": 0.587, "(101)": 0.37, "(011)": 0.553, "(111)": 0.544}}, "HSE06": {"rho_lambda_1e-16_ohm_m2": {"along a": 17.4, "along b": 10.1, "along c": 35.4, "mean": 16.2}, "mean_speed_1e5_m_s": 6.79, "ballistic_conductance_1e15_S_m2": {"(001)": 0.288, "(100)": 0.423, "(010)": 0.61, "(110)": 0.59, "(101)": 0.374, "(011)": 0.553, "(111)": 0.547}}, "r²SCAN with spin–orbit coupling": {"rho_lambda_1e-16_ohm_m2": {"along a": 23.6, "along b": 10.6, "along c": 48.5, "mean": 19.1}, "mean_speed_1e5_m_s": 4.86, "ballistic_conductance_1e15_S_m2": {"(001)": 0.218, "(100)": 0.326, "(010)": 0.569, "(110)": 0.521, "(101)": 0.292, "(011)": 0.509, "(111)": 0.481}}}, "at_0_K": {"Hall_coefficient_1e-10_m3_C": {"r²SCAN": {"equal_mean_free_paths": {"field along a": 0.426, "field along b": -4.24, "field along c": 1.95, "mean": -0.621}, "equal_relaxation_times": {"field along a": 4.44, "field along b": -0.416, "field along c": 2.9, "mean": 2.31}}}, "largest_change_of_a_component_with_finer_meshes_and_sheets_in_r²SCAN": {"equal_mean_free_paths": {"1e-10_m3_C": 0.014, "percent_of_the_largest_component": 0.3}, "equal_relaxation_times": {"1e-10_m3_C": 0.007, "percent_of_the_largest_component": 0.1}}}, "copper_calculated_likewise": {"Hall_coefficient_at_295_K_1e-10_m3_C": {"with_the_phonons'_scattering": {"r²SCAN": -0.399, "PBEsol": -0.389, "RPBE": -0.477}, "equal_mean_free_paths": {"r²SCAN": -0.357, "PBEsol": -0.358, "LAK": -0.35, "HSE06": -0.375}, "equal_relaxation_times": {"r²SCAN": -0.452, "PBEsol": -0.453, "LAK": -0.444, "HSE06": -0.472}}, "transverse_magnetoresistance_at_100_T_nm_percent": {"r²SCAN": 0.027, "PBEsol": 0.027, "LAK": 0.027, "HSE06": 0.028}}, "structure_in_r²SCAN": {"conventional_cell": {"lengths_A": [7.168, 4.2736, 7.7986], "angles_deg": [90.0, 90.0, 90.0]}, "primitive_vectors_A": [[7.168, 0.0, 0.0], [0.0, 4.2736, 0.0], [0.0, 0.0, 7.7986]], "fractional_sites": [["Ca", 0.0242, 0.25, 0.1753], ["Ca", 0.4758, 0.75, 0.6753], ["Ca", 0.9758, 0.75, 0.8247], ["Ca", 0.5242, 0.25, 0.3247], ["Pt", 0.2875, 0.25, 0.8805], ["Pt", 0.2125, 0.75, 0.3805], ["Pt", 0.7125, 0.75, 0.1195], ["Pt", 0.7875, 0.25, 0.6195], ["Al", 0.1413, 0.25, 0.5634], ["Al", 0.3587, 0.75, 0.0634], ["Al", 0.8587, 0.75, 0.4366], ["Al", 0.6413, 0.25, 0.9366]]}, "notes_on_the_results": {"doubts": ["In HSE06 the program warned of a possible lower state, with a gap or unpaired spins, though true metals can get that warning too. None was searched for.", "The mean Hall coefficient's sign depends on the scattering: r²SCAN's for equal paths is the opposite of that for equal times, and so may be wrong.", "In r²SCAN its bands' parts of the mean Hall coefficient for equal paths nearly cancel, so unequal scattering could change even its sign.", "In r²SCAN its ρλ differs 3.4-fold between directions, so a polycrystal's Hall coefficient can lie far from this mean."]}, "run_times": ["r²SCAN relaxation of the crystal, with a search for lower electronic states, in our DFT code (12 atoms): 229 s on 32 vCPUs (AMD EPYC).", "r²SCAN Fermi sheets at 295 K, with their orbits in a magnetic field, in our DFT code, in which at least one calculation stopped for want of memory: 104 s on 16 vCPUs (Intel Xeon).", "r²SCAN Fermi sheets at 295 K, with their orbits in a magnetic field, in our DFT code (12 atoms): 78 s on 16 vCPUs (Intel Xeon).", "r²SCAN Fermi sheets at 0 K, with their orbits in a magnetic field, in our DFT code, 2 runs (12 atoms): 155 to 237 s each on 16 vCPUs (Intel Xeon).", "PBEsol Fermi sheets at 295 K, with their orbits in a magnetic field, in our DFT code, in which at least one calculation stopped for want of memory: 312 s on 16 vCPUs (Intel Xeon).", "PBEsol Fermi sheets at 295 K, with their orbits in a magnetic field, in our DFT code (12 atoms): 146 s on 16 vCPUs (Intel Xeon).", "LAK Fermi sheets at 295 K, with their orbits in a magnetic field, in our DFT code, in which at least one calculation stopped for want of memory: 111 s on 16 vCPUs (Intel Xeon).", "LAK Fermi sheets at 295 K, with their orbits in a magnetic field, in our DFT code (12 atoms): 178 s on 16 vCPUs (Intel Xeon).", "HSE06 Fermi sheets at 295 K, with their orbits in a magnetic field, in our DFT code, in which at least one calculation stopped for want of memory: 175 s on 16 vCPUs (Intel Xeon).", "HSE06 Fermi sheets at 295 K, with their orbits in a magnetic field, in our DFT code (12 atoms): 236 s on 16 vCPUs (Intel Xeon).", "r²SCAN with spin–orbit coupling Fermi sheets at 295 K, with their orbits in a magnetic field, in our DFT code, in which at least one calculation stopped for want of memory: 342 s on 16 vCPUs (Intel Xeon).", "r²SCAN with spin–orbit coupling Fermi sheets at 295 K, with their orbits in a magnetic field, in our DFT code (12 atoms): 195 s on 16 vCPUs (Intel Xeon).", "r²SCAN Fermi sheets at 295 K, for the sum over their triangles, in our DFT code (12 atoms): 70 s on 16 vCPUs (Intel Xeon).", "PBEsol Fermi sheets at 295 K, for the sum over their triangles, in our DFT code (12 atoms): 45 s on 16 vCPUs (AMD EPYC).", "LAK Fermi sheets at 295 K, for the sum over their triangles, in our DFT code (12 atoms): 33 s on 16 vCPUs (AMD EPYC).", "HSE06 Fermi sheets at 295 K, for the sum over their triangles, in our DFT code (12 atoms): 113 s on 16 vCPUs (Intel Xeon).", "r²SCAN with spin–orbit coupling Fermi sheets at 295 K, for the sum over their triangles, in our DFT code (12 atoms): 290 s on 16 vCPUs (Intel Xeon)."]}